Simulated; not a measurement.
{"formula": "Sc4PdAu2Ga", "space_group": "R-3m", "property": "relaxed structure and formation energy", "method": {"name": "r²SCAN", "program": "our DFT code", "known_error": "On alloys and other crystals with few anions or none in our tests, it missed measured formation enthalpies by 0.05 eV per atom and volumes by 1.5% on average. Its competing phases and elements may have used any of our builds. Put on one zero, their energies agreed within 0.13 meV per atom in nine of ten, but about one magnetic run in fifty ended in another state."}, "notes": ["A learned potential took the relaxation's first steps, and DFT finished it. No distortion of lower symmetry was looked for, except any that an order of spins or orbitals brings, so the crystal may be unstable against one.", "The values with spin–orbit coupling rest on a further run, with no atom moved. All the others leave it out. In our tests on six compounds, our DFT code and VASP differed by 0.01 eV per atom on average in the coupling's effect on the formation energy.", "The hull is built from a list of measured and predicted phases of these elements, in the same method. Most of those were relaxed by a learned potential and then loosely by DFT, which in a few left the potential's cell as it was.", "In our tests the cohesive energies of 22 transition metals missed by 0.4 eV per atom on average, and a compound carries its elements' errors in proportion.", "The states at the Fermi level are averaged over about 0.1 eV.", "A label such as Sc1 counts that element's sites, in the structure's order.", "The formation energy is relative to hcp Sc (ferromagnetic in r²SCAN, unlike the real metal; the moments lower that metal by about 40 meV per Sc atom), fcc Pd (ferromagnetic in r²SCAN, unlike the real metal; the moments lower that metal by about 10 meV per Pd atom), fcc Au and α-Ga.", "Our list of phases has no other structure of this formula, so none was compared."], "values": {"formation_energy_eV_per_atom": -0.818, "energy_above_hull_meV_per_atom": 10, "cohesive_energy_eV_per_atom": 4.55, "band_gap_eV": 0.0, "states_at_fermi_level_per_eV_per_atom": 0.61, "unenhanced_sommerfeld_coefficient_mJ_per_K2_per_mol_of_atoms": 1.43, "density_g_per_cm3": 8.24, "volume_Å3_per_atom": 18.89, "magnetic_order": "none", "formation_energy_with_spin_orbit_eV_per_atom": -0.837, "band_gap_with_spin_orbit_eV": 0.0, "states_at_fermi_level_with_spin_orbit_per_eV_per_atom": 0.57, "dimensions_of_bonding": 3, "is_polar": false, "nearest_neighbours_Å": {"Sc–Pd": 2.85, "Sc–Au": 2.86, "Sc–Ga": 2.93}, "neighbours": {"Sc1": "1 Pd at 2.85 Å, 4 Au (3 at 2.86 and 1 at 2.88 Å), 3 Ga at 2.93 Å and 6 Sc (3 at 3.35 and 3 at 3.42 Å)", "Sc2": "3 Pd at 2.89 Å, 4 Au (1 at 2.94 and 3 at 2.95 Å), 1 Ga at 2.95 Å and 6 Sc (3 at 3.31 and 3 at 3.35 Å)", "Pd": "8 Sc (2 at 2.85 and 6 at 2.89 Å) and 6 Au at 3.40 Å", "Au": "8 Sc at 2.86 to 2.95 Å, 3 Ga at 3.31 Å and 3 Pd at 3.40 Å", "Ga": "8 Sc (6 at 2.93 and 2 at 2.95 Å) and 6 Au at 3.31 Å"}, "lowest_mixture_of_other_formulas": [{"formula": "ScAu", "space_group": "Cmcm", "share_of_atoms": 0.5, "formation_energy_eV_per_atom": -0.86, "structure_is_by_analogy": true}, {"formula": "ScGa", "space_group": "Cmcm", "share_of_atoms": 0.25, "formation_energy_eV_per_atom": -0.683, "structure_is_from": "the Materials Project"}, {"formula": "ScPd", "space_group": "Pm-3m", "share_of_atoms": 0.25, "formation_energy_eV_per_atom": -0.908, "structure_is_from": "the Materials Project"}], "energy_above_that_mixture_meV_per_atom": 10}, "structure": {"cell": {"a": 4.748, "c": 23.22}, "sites": [["Sc", "6c", 0, 0, 0.1226], ["Sc", "6c", 0, 0, 0.3731], ["Pd", "3a", 0, 0, 0], ["Au", "6c", 0, 0, 0.2465], ["Ga", "3b", 0, 0, 0.5]], "relaxed_in": "r²SCAN", "before_relaxation": {"source": "a calculated one from the Alexandria database", "space_group": "R-3m", "cell": {"a": 4.775, "c": 23.375}, "sites": [["Sc", "6c", 0, 0, 0.1222], ["Sc", "6c", 0, 0, 0.373], ["Pd", "3a", 0, 0, 0], ["Au", "6c", 0, 0, 0.2456], ["Ga", "3b", 0, 0, 0.5]]}}, "notes_on_the_results": {"notes": ["The ScAu in the mixture lies 5 meV per atom below a measured form, which is in space group Pm-3m (COD 1510291).", "No lower state came from starting with parallel or opposed spins."]}, "run_times": {"relaxation_and_ground_state": ["The learned potential PET-MAD, first guess at the structure, which DFT may not use (8 atoms): 11 s on 4 vCPUs (AMD EPYC).", "Our DFT code, r²SCAN single point, 9 runs (8 atoms): from 7 s (256 k-points, light settings) to 18 s (784 k-points) on 4 vCPUs (AMD EPYC), summing to 2.0 min.", "Our DFT code, r²SCAN single point, 2 runs (16 atoms, 128 k-points, spin-polarised, light settings): 7 to 10 s each on 16 vCPUs (AMD EPYC).", "Our DFT code, r²SCAN relaxation (8 atoms, 256 k-points, 4 steps): 16 s on 4 vCPUs (AMD EPYC).", "Our DFT code, r²SCAN single point with band energies (8 atoms, 338 k-points, bands at 154 k-points): 9 s on 16 vCPUs (AMD EPYC).", "Our DFT code, r²SCAN single point with density of states (8 atoms, 108 k-points, 864-point k-mesh for the density of states): 16 s on 4 vCPUs (AMD EPYC).", "Our DFT code, r²SCAN+SOC single point with density of states (8 atoms, 108 k-points, 864-point k-mesh for the density of states): 16 s on 16 vCPUs (AMD EPYC).", "Together these used 22 vCPU-minutes."]}}